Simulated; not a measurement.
{"formula": "LaNb7O19", "space_group": "P321", "property": "Raman spectrum", "method": {"name": "harmonic modes at Γ, from force constants, Born charges and Raman tensors by perturbation theory in r²SCAN, with Placzek's formula for a powder's areas at 532 nm and 300 K, off resonance", "program": "The DFT code, with our own scripts for the modes, their symmetries and their areas", "known_error": "In our tests on 40 insulators, half of 110 measured Raman lines were met within 1.4%, and nine in ten within 7%; the line of largest area was the one that is measured strongest in 8 of 10 crystals (whose spectra we took from memory), and no efficiency was set against a measured one."}, "notes": ["Strongest means of largest area. Widths aren't calculated, and a narrow line may stand taller.", "Only a few kinds of bond are examined in naming a mode's motion, so it may also stretch others.", "Polar modes are given at their transverse frequencies, with only the Raman area that is scattered within about 15 cm⁻¹ of those. Their longitudinal and oblique waves scatter at other frequencies, and are left out of the lines, the total and the shares.", "Stability away from Γ wasn't calculated.", "The remaining notes are on the crystal's structure and ground state.", "The gap in r²SCAN is typically 20 to 30% too narrow, by our tests."], "caution": "Some of these results are doubtful; see the notes after them.", "values": {"lines_allowed_by_symmetry": 78, "strongest_line_cm-1": 143, "strongest_line_percent_of_area": 10, "strongest_line_efficiency_1e-9_per_cm_per_sr": 270, "total_efficiency_1e-9_per_cm_per_sr": 2800, "lines": [{"frequency_cm-1": 46, "symmetry": "E", "area_percent_of_strongest": null, "kinetic_energy_and_motion": "Nb 90%"}, {"frequency_cm-1": 51, "symmetry": "E", "area_percent_of_strongest": 7, "kinetic_energy_and_motion": "Nb 76%, O 16%"}, {"frequency_cm-1": 68, "symmetry": "E", "area_percent_of_strongest": 51, "kinetic_energy_and_motion": "Nb 71%, O 17%"}, {"frequency_cm-1": 78, "symmetry": "E", "area_percent_of_strongest": 67, "kinetic_energy_and_motion": "Nb 68%, La 22%"}, {"frequency_cm-1": 101, "symmetry": "E", "area_percent_of_strongest": 60, "kinetic_energy_and_motion": "Nb 48%, La 46%"}, {"frequency_cm-1": 108, "symmetry": "A1", "area_percent_of_strongest": 36, "kinetic_energy_and_motion": "La 76%"}, {"frequency_cm-1": 110, "symmetry": "E", "area_percent_of_strongest": 30, "kinetic_energy_and_motion": "Nb 69%, La 23%"}, {"frequency_cm-1": 134, "symmetry": "A1", "area_percent_of_strongest": 15, "kinetic_energy_and_motion": "O 48%, Nb 38%"}, {"frequency_cm-1": 143, "symmetry": "E", "area_percent_of_strongest": 100, "kinetic_energy_and_motion": "O 68%, Nb 29%"}, {"frequency_cm-1": 145, "symmetry": "E", "area_percent_of_strongest": 22, "kinetic_energy_and_motion": "O 55%, Nb 40%"}, {"frequency_cm-1": 154, "symmetry": "E", "area_percent_of_strongest": 6, "kinetic_energy_and_motion": "O 73%, Nb 20%"}, {"frequency_cm-1": 163, "symmetry": "A1", "area_percent_of_strongest": 21, "kinetic_energy_and_motion": "O 78%, Nb 22%"}, {"frequency_cm-1": 165, "symmetry": "E", "area_percent_of_strongest": 25, "kinetic_energy_and_motion": "O 65%, Nb 27%"}, {"frequency_cm-1": 168, "symmetry": "E", "area_percent_of_strongest": 8, "kinetic_energy_and_motion": "O 62%, Nb 23%"}, {"frequency_cm-1": 178, "symmetry": "E", "area_percent_of_strongest": 41, "kinetic_energy_and_motion": "O 61%, Nb 38%"}, {"frequency_cm-1": 183, "symmetry": "E", "area_percent_of_strongest": 9, "kinetic_energy_and_motion": "O 70%, Nb 27%"}, {"frequency_cm-1": 188, "symmetry": "E", "area_percent_of_strongest": 4, "kinetic_energy_and_motion": "O 69%, Nb 27%"}, {"frequency_cm-1": 197, "symmetry": "A1", "area_percent_of_strongest": 24, "kinetic_energy_and_motion": "Nb 70%, O 30%"}, {"frequency_cm-1": 203, "symmetry": "E", "area_percent_of_strongest": 2, "kinetic_energy_and_motion": "O 54%, Nb 35%"}, {"frequency_cm-1": 204, "symmetry": "A1", "area_percent_of_strongest": 21, "kinetic_energy_and_motion": "Nb 54%, O 46%"}, {"frequency_cm-1": 216, "symmetry": "A1", "area_percent_of_strongest": 1, "kinetic_energy_and_motion": "O 54%, Nb 46%"}, {"frequency_cm-1": 224, "symmetry": "E", "area_percent_of_strongest": 5, "kinetic_energy_and_motion": "O 70%, Nb 30%"}, {"frequency_cm-1": 226, "symmetry": "A1", "area_percent_of_strongest": "<1", "kinetic_energy_and_motion": "Nb 54%, O 46%"}, {"frequency_cm-1": 232, "symmetry": "E", "area_percent_of_strongest": 2, "kinetic_energy_and_motion": "O 84%"}, {"frequency_cm-1": 233, "symmetry": "E", "area_percent_of_strongest": 2, "kinetic_energy_and_motion": "O 57%, Nb 37%"}, {"frequency_cm-1": 234, "symmetry": "A1", "area_percent_of_strongest": 30, "kinetic_energy_and_motion": "O 76%, Nb 24%"}, {"frequency_cm-1": 247, "symmetry": "E", "area_percent_of_strongest": 15, "kinetic_energy_and_motion": "O 82%, Nb 18%"}, {"frequency_cm-1": 255, "symmetry": "E", "area_percent_of_strongest": 25, "kinetic_energy_and_motion": "O 67%, Nb 31%"}, {"frequency_cm-1": 264, "symmetry": "A1", "area_percent_of_strongest": 2, "kinetic_energy_and_motion": "Nb 63%, O 34%"}, {"frequency_cm-1": 272, "symmetry": "E", "area_percent_of_strongest": 15, "kinetic_energy_and_motion": "O 73%, Nb 25%"}, {"frequency_cm-1": 276, "symmetry": "A1", "area_percent_of_strongest": 2, "kinetic_energy_and_motion": "O 53%, Nb 43%"}, {"frequency_cm-1": 283, "symmetry": "E", "area_percent_of_strongest": 6, "kinetic_energy_and_motion": "O 67%, Nb 32%"}, {"frequency_cm-1": 302, "symmetry": "A1", "area_percent_of_strongest": "<1", "kinetic_energy_and_motion": "O 79%, Nb 21%"}, {"frequency_cm-1": 307, "symmetry": "E", "area_percent_of_strongest": 14, "kinetic_energy_and_motion": "O 77%, Nb 22%"}, {"frequency_cm-1": 309, "symmetry": "E", "area_percent_of_strongest": 23, "kinetic_energy_and_motion": "O 86%"}, {"frequency_cm-1": 311, "symmetry": "A1", "area_percent_of_strongest": "<1", "kinetic_energy_and_motion": "O 59%, Nb 41%"}, {"frequency_cm-1": 317, "symmetry": "E", "area_percent_of_strongest": 12, "kinetic_energy_and_motion": "O 64%, Nb 36%"}, {"frequency_cm-1": 323, "symmetry": "E", "area_percent_of_strongest": 3, "kinetic_energy_and_motion": "Nb 65%, O 35%"}, {"frequency_cm-1": 324, "symmetry": "A1", "area_percent_of_strongest": 5, "kinetic_energy_and_motion": "O 97%"}, {"frequency_cm-1": 337, "symmetry": "E", "area_percent_of_strongest": 3, "kinetic_energy_and_motion": "Nb 51%, O 48%"}, {"frequency_cm-1": 340, "symmetry": "E", "area_percent_of_strongest": 6, "kinetic_energy_and_motion": "O 79%, Nb 21%"}, {"frequency_cm-1": 347, "symmetry": "A1", "area_percent_of_strongest": 11, "kinetic_energy_and_motion": "O 70%, Nb 30%"}, {"frequency_cm-1": 351, "symmetry": "E", "area_percent_of_strongest": 5, "kinetic_energy_and_motion": "O 51%, Nb 49%"}, {"frequency_cm-1": 353, "symmetry": "E", "area_percent_of_strongest": 4, "kinetic_energy_and_motion": "O 84%, Nb 16%"}, {"frequency_cm-1": 358, "symmetry": "E", "area_percent_of_strongest": 9, "kinetic_energy_and_motion": "O 64%, Nb 36%"}, {"frequency_cm-1": 361, "symmetry": "E", "area_percent_of_strongest": 6, "kinetic_energy_and_motion": "O 67%, Nb 33%"}, {"frequency_cm-1": 374, "symmetry": "E", "area_percent_of_strongest": 22, "kinetic_energy_and_motion": "O 69%, Nb 30%"}, {"frequency_cm-1": 386, "symmetry": "E", "area_percent_of_strongest": 3, "kinetic_energy_and_motion": "O 88%; stretches Nb–O"}, {"frequency_cm-1": 398, "symmetry": "E", "area_percent_of_strongest": "<1", "kinetic_energy_and_motion": "O 96%; stretches Nb–O"}, {"frequency_cm-1": 402, "symmetry": "E", "area_percent_of_strongest": 2, "kinetic_energy_and_motion": "O 85%, Nb 15%; stretches Nb–O"}, {"frequency_cm-1": 404, "symmetry": "A1", "area_percent_of_strongest": 1, "kinetic_energy_and_motion": "O 97%"}, {"frequency_cm-1": 425, "symmetry": "E", "area_percent_of_strongest": 2, "kinetic_energy_and_motion": "O 93%; stretches Nb–O"}, {"frequency_cm-1": 432, "symmetry": "A1", "area_percent_of_strongest": 3, "kinetic_energy_and_motion": "O 87%"}, {"frequency_cm-1": 438, "symmetry": "E", "area_percent_of_strongest": 4, "kinetic_energy_and_motion": "O 96%; stretches Nb–O"}, {"frequency_cm-1": 460, "symmetry": "A1", "area_percent_of_strongest": 2, "kinetic_energy_and_motion": "O 89%"}, {"frequency_cm-1": 469, "symmetry": "A1", "area_percent_of_strongest": 5, "kinetic_energy_and_motion": "O 88%"}, {"frequency_cm-1": 470, "symmetry": "E", "area_percent_of_strongest": 9, "kinetic_energy_and_motion": "O 97%; stretches Nb–O"}, {"frequency_cm-1": 475, "symmetry": "A1", "area_percent_of_strongest": 3, "kinetic_energy_and_motion": "O 92%"}, {"frequency_cm-1": 482, "symmetry": "A1", "area_percent_of_strongest": 2, "kinetic_energy_and_motion": "O 87%"}, {"frequency_cm-1": 519, "symmetry": "E", "area_percent_of_strongest": 26, "kinetic_energy_and_motion": "O 92%; stretches Nb–O"}, {"frequency_cm-1": 525, "symmetry": "E", "area_percent_of_strongest": 12, "kinetic_energy_and_motion": "O 95%; stretches Nb–O"}, {"frequency_cm-1": 547, "symmetry": "A1", "area_percent_of_strongest": 3, "kinetic_energy_and_motion": "O 99%; stretches Nb–O"}, {"frequency_cm-1": 561, "symmetry": "E", "area_percent_of_strongest": 5, "kinetic_energy_and_motion": "O 92%; stretches Nb–O"}, {"frequency_cm-1": 568, "symmetry": "A1", "area_percent_of_strongest": 8, "kinetic_energy_and_motion": "O 96%"}, {"frequency_cm-1": 599, "symmetry": "E", "area_percent_of_strongest": 4, "kinetic_energy_and_motion": "O 93%; stretches Nb–O"}, {"frequency_cm-1": 605, "symmetry": "E", "area_percent_of_strongest": 2, "kinetic_energy_and_motion": "O 97%; stretches Nb–O"}, {"frequency_cm-1": 608, "symmetry": "E", "area_percent_of_strongest": "<1", "kinetic_energy_and_motion": "O 96%; stretches Nb–O"}, {"frequency_cm-1": 629, "symmetry": "E", "area_percent_of_strongest": 7, "kinetic_energy_and_motion": "O 99%; stretches Nb–O"}, {"frequency_cm-1": 636, "symmetry": "E", "area_percent_of_strongest": 28, "kinetic_energy_and_motion": "O 98%; stretches Nb–O"}, {"frequency_cm-1": 645, "symmetry": "E", "area_percent_of_strongest": 26, "kinetic_energy_and_motion": "O 97%; stretches Nb–O"}, {"frequency_cm-1": 658, "symmetry": "E", "area_percent_of_strongest": "<1", "kinetic_energy_and_motion": "O 97%; stretches Nb–O"}, {"frequency_cm-1": 770, "symmetry": "A1", "area_percent_of_strongest": 67, "kinetic_energy_and_motion": "O 90%; stretches Nb–O"}, {"frequency_cm-1": 836, "symmetry": "E", "area_percent_of_strongest": 12, "kinetic_energy_and_motion": "O 99%; stretches Nb–O"}, {"frequency_cm-1": 840, "symmetry": "A1", "area_percent_of_strongest": 1, "kinetic_energy_and_motion": "O 99%; stretches Nb–O"}, {"frequency_cm-1": 849, "symmetry": "E", "area_percent_of_strongest": 6, "kinetic_energy_and_motion": "O 100%; stretches Nb–O"}, {"frequency_cm-1": 857, "symmetry": "E", "area_percent_of_strongest": 2, "kinetic_energy_and_motion": "O 99%; stretches Nb–O"}, {"frequency_cm-1": 904, "symmetry": "E", "area_percent_of_strongest": "<1", "kinetic_energy_and_motion": "O 98%; stretches Nb–O"}, {"frequency_cm-1": 978, "symmetry": "A1", "area_percent_of_strongest": 12, "kinetic_energy_and_motion": "O 93%; stretches Nb–O"}], "optical_modes_by_where_symmetry_allows_them": {"Raman": "25A1", "infrared": "28A2", "Raman and infrared": "53E"}, "mean_electronic_permittivity": 5.85}, "structure": {"cell": {"a": 6.255, "c": 20.11}, "sites": [["La", "2d", "1/3", "2/3", 0.1537], ["Nb", "2d", "1/3", "2/3", 0.8414], ["Nb", "3e", 0.6448, 0, 0], ["Nb", "3f", 0.359, 0, 0.5], ["Nb", "6g", 0.0004, 0.359, 0.3124], ["O", "2d", "1/3", "2/3", 0.0226], ["O", "2d", "1/3", "2/3", 0.2854], ["O", "2d", "1/3", "2/3", 0.511], ["O", "2d", "1/3", "2/3", 0.6821], ["O", "3e", 0.2429, 0, 0], ["O", "3f", 0.757, 0, 0.5], ["O", "6g", -0.0002, 0.7546, 0.6927], ["O", "6g", 0.0347, 0.4133, 0.4032], ["O", "6g", 0.0537, 0.4287, 0.7907], ["O", "6g", 0.0575, 0.6206, 0.9058]], "relaxed_in": "r²SCAN", "starting_structure": "a measured one from the Crystallography Open Database"}, "ground_state": {"method": "r²SCAN", "program": "dft", "energy_above_hull_meV_per_atom": 0, "magnetic_order": "none"}, "notes_on_the_results": {"notes": ["Its lines under 50 cm⁻¹ aren't counted among the strongest, in the shares or in the efficiencies. They lie close to the laser's own line, and their areas go nearly as the inverse square of an unsure frequency. As calculated, and in percent of the strongest line above 50 cm⁻¹, the area is 32 at 46 cm⁻¹.", "The line at 770 cm⁻¹ is 67% as strong as the strongest, so the calculation's error could make them change places.", "A spectrum might not resolve the strongest and the line at 144.7 cm⁻¹. As one line, they would have an efficiency of 333 × 10⁻⁹ per cm and steradian, but only vibrations that symmetry makes equal count as one line here.", "For the three strongest lines above 50 cm⁻¹, the sites with at least 15% of the kinetic energy are: O6 (29%) and O7 (16%) in the E line at 143 cm⁻¹; O9 (62%) and O10 (27%) in the A1 line at 770 cm⁻¹; Nb4 (28%), Nb3 (24%) and La (22%) in the E line at 78 cm⁻¹. An element's sites are numbered in the structure's order.", "With a least direct gap of only 2.83 eV in r²SCAN, the Raman strengths are rough, and in our test a gap of 1.2 eV gave ZnO the wrong strongest line. They grow fast as a gap narrows, so any error in the gap shows in them, and a laser of 2.33 eV that is near the real gap, or above it, gives other strengths, by resonance.", "The remaining notes are on the crystal's structure and ground state.", "In a separate calculation of its elastic constants at 0 K, a strain lowered the structure's energy, so it came out mechanically unstable. These values are for it undistorted."]}, "run_times": {"this_property": ["r²SCAN DFPT Γ-point phonons, permittivity and Born charges with their ground state (54 atoms, 36 k-points, further k-points of its own for the field's response): 8.1 min on 16 vCPUs (AMD EPYC).", "r²SCAN DFPT Raman tensors and χ⁽²⁾ with their ground state (54 atoms, 32 k-points, further k-points of its own for the field's response): 9.3 min on 16 vCPUs (AMD EPYC).", "Together these used 4.6 vCPU-hours."]}}